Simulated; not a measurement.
{"formula": "ZnAu2(CN)4", "space_group": "C2/c", "property": "spin–orbit splittings at the band edges", "method": {"name": "r²SCAN with spin–orbit coupling", "program": "dft", "known_error": "In our tests on 11 semiconductors with no atom heavier than tellurium, r²SCAN's split-off energies were typically 5% under the measured ones (in Carrier and Wei, arXiv:cond-mat/0403409), while its gaps are usually too narrow, and its spin splittings have had only one test against measurement (Sakano et al., arXiv:1205.3005)."}, "notes": ["The bands, and so the gap, were made self-consistent with spin–orbit coupling, with no atom moved.", "The crystal has an inversion, which with time reversal keeps every level twofold, so no band's spins are split.", "Coordinates of k are in the reciprocal axes of the conventional cell.", "The remaining notes are on the crystal's structure and ground state.", "A real form can lie above another if it is made at high pressure or temperature. DFT can also misrank two forms, as r²SCAN puts rutile above anatase, and hcp Co above bcc.", "The gap in r²SCAN is typically 20 to 30% too narrow, by our tests.", "With spin–orbit coupling a gap in r²SCAN is usually too narrow, so it needn't be nearer the real one than the gap without."], "caution": "The crystal's structure or ground state is in some doubt; see the notes after the results.", "structure": {"cell": {"a": 9.993, "b": 10.683, "c": 15.686, "beta": 98.73}, "sites": [["Zn", "8f", 0.228, 0.4676, 0.2432], ["Au", "4a", 0, 0, 0], ["Au", "4c", 0.25, 0.25, 0], ["Au", "8f", 0.079, 0.3025, 0.5095], ["C", "8f", 0.0081, 0.3781, 0.0995], ["C", "8f", 0.0881, 0.0051, 0.3956], ["C", "8f", 0.1613, 0.2257, 0.6192], ["C", "8f", 0.2247, 0.3428, 0.8898], ["N", "8f", 0.0685, 0.4202, 0.1618], ["N", "8f", 0.1428, 0.0042, 0.3357], ["N", "8f", 0.2069, 0.1722, 0.681], ["N", "8f", 0.2131, 0.4003, 0.8266]], "relaxed_in": "r²SCAN", "starting_structure": "a measured one from the Crystallography Open Database"}, "values": {"r²SCAN_gap_without_the_coupling_eV": 3.07, "r²SCAN_gap_with_the_coupling_eV": 2.88, "valence_top_at": "zone-boundary point k = (0.5, 0.5, −0.5)", "conduction_bottom_at": "zone-boundary point k = (0.5, 0.5, −0.5)", "valence_spin_splitting_meV": 0, "valence_spin_splitting_coefficient_α_eV_Å": 0, "conduction_spin_splitting_meV": 0, "conduction_spin_splitting_coefficient_α_eV_Å": 0}, "ground_state": {"method": "r²SCAN", "program": "dft", "energy_above_hull_meV_per_atom": 281, "magnetic_order": "none"}, "notes_on_the_results": {"notes": ["Without the coupling, neither edge is a threefold level that lies clear of the other bands, so no split-off energy is given.", "The remaining notes are on the crystal's structure and ground state.", "Another structure of this formula, one from the Materials Project in space group P6_222, lies 8 meV per atom below the crystal.", "The ground state's band edges weren't searched for again with spin–orbit coupling, so its gap with that may be too wide."]}, "run_times": {"this_property": ["r²SCAN+SOC single point with band energies (44 atoms, 16 k-points, with a search for the band edges over many further k-points): 44 s on 16 vCPUs (AMD EPYC)."]}}